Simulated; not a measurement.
{"formula": "AgCd2GaS4", "space_group": "I-42m", "property": "orbital make-up of the electronic states", "method": {"name": "r²SCAN, with Löwdin's projections of the states", "program": "our DFT code", "known_error": "In our tests on 61 crystals, our DFT code and VASP agreed within 0.05 eV on a centre and 1 point on a share nine times in ten, but another choice of orbitals often changes a share by 10 to 60% of itself, and typically moves a centre by 0.1 eV, or by 0.3 for an early metal's d and 0.7 for a metal's p."}, "notes": ["Our DFT code projects the states on free atoms' orbitals, made orthogonal by Löwdin's method, and our own script averages over energy, so counts and shares are approximate.", "A shell's centre is the mean energy of the middle 80% of its filled states, over all its element's atoms, and its marks are the means around their 10% and 90% points. Its count includes its share of the bonds, so a formally empty shell has one too.", "In our tests against measurement (in arXiv:1505.05245 and arXiv:2007.11150), r²SCAN put the d states of Zn and Cd 1.6 to 3.2 eV too high.", "Energies are from the valence-band top, and states are counted down to −12 eV, or −17 for Cd 4d, Ga 4s, Ga 4p and S 3p. A shell may have gaps between its marks, so its centre is a mean and needn't be a level. Weight in a distant band can pull a mark far out, and the centre too.", "The shares of the highest filled and the lowest empty state are means over any states that are degenerate with them. Those within 0.3 eV can differ, since a flatter band nearby can outweigh that state.", "The remaining notes are on the crystal's structure and ground state.", "r²SCAN puts Cu's and Ag's filled d levels too high, so such a compound's gap is typically 0.6 to 1.1 eV too narrow, and can close."], "caution": "Some of these results are doubtful; see the notes after them.", "values": {"filled_shells": {"Ag 4d": {"electrons_per_atom": 9.9, "centre_eV": -2.62, "lower_mark_eV": -3.8, "upper_mark_eV": -0.8}, "Cd 4d": {"electrons_per_atom": 10.0, "centre_eV": -7.96, "lower_mark_eV": -8.2, "upper_mark_eV": -7.5}, "Ga 4s": {"electrons_per_atom": 0.9, "centre_eV": -8.13, "lower_mark_eV": -13.4, "upper_mark_eV": -4.9}, "Ga 4p": {"electrons_per_atom": 1.7, "centre_eV": null, "lower_mark_eV": null, "upper_mark_eV": -2.0}, "S 3p": {"electrons_per_atom": 5.0, "centre_eV": -2.59, "lower_mark_eV": -5.3, "upper_mark_eV": -0.7}}, "shares_within_0.3_eV_of_the_valence_band_top_percent": {"S 3p": 69, "Ag 4d": 26, "Cd 4d": 2, "the rest": 4}, "shares_within_0.3_eV_of_the_conduction_band_bottom_percent": {"Ga 4s": 10, "S 3p": 9, "Ag 4d": 1, "the rest": 80}, "shares_of_the_highest_filled_state_percent": {"S 3p": 74, "Ag 4d": 21, "Cd 4d": 2, "Ga 4p": 1, "the rest": 2}, "shares_of_the_lowest_empty_state_percent": {"Ga 4s": 11, "S 3p": 2, "the rest": 87}}, "structure": {"cell": {"a": 5.829, "c": 11.036}, "sites": [["Ag", "2a", 0, 0, 0], ["Cd", "4d", 0, 0.5, 0.25], ["Ga", "2b", 0, 0, 0.5], ["S", "8i", 0.2292, 0.2292, 0.3834]], "relaxed_in": "r²SCAN", "starting_structure": "a calculated one from the Alexandria database"}, "ground_state": {"method": "r²SCAN", "program": "our DFT code", "energy_above_hull_meV_per_atom": 1, "magnetic_order": "none"}, "notes_on_the_results": {"notes": ["Part of Ga 4p lies far down, among the s bands, which pull its lower mark down to −12.6 eV, and can pull its centre too, which comes out at −6.63 eV, so neither is given as a value.", "The rest of the states lies in shells that aren't named, such as most elements' outer s, or in no orbital, as between the atoms. At the conduction-band bottom it is so large that the named shells are a poor description. Most metals' empty p shells aren't projected on, so their neighbours' counts and shares take in part of that weight."]}, "run_times": {"this_property": ["Our DFT code, r²SCAN single point with density of states (8 atoms, 5×5×5 k-mesh, 11×11×11 k-mesh for the density of states): 14 s on 16 vCPUs (AMD EPYC)."]}}